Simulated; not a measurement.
{"film": "amorphous In–Hf oxide (In:Hf = 5:1)", "defect": "one added H", "series": "Added H atoms in amorphous In–Hf oxide (In:Hf = 5:1), from site to site", "method": "Plane-wave PAW DFT in our DFT code, at the one k-point (¼, ¼, ¼) and at the film's own fixed lattice. r²SCAN found the structures, with the middle of a smooth cutoff at 330 eV in the searches and then at 540 eV. HSE06, DD-PBE0 and HISS are single points at those structures, at 510 eV. DD-PBE0 has 1/ε∞ = 0.243 of exact exchange, by the film's calculated ε∞, and HISS is a double range-separated hybrid. An even number of electrons was relaxed without spin, and then tested for a lower magnetic state in r²SCAN, but in the hybrids only at saddles with a narrow gap. \"HSE06, relaxed\" is no single point, but has each structure converged again in HSE06. At each charge DFT relaxed starting structures about the site, and for a full shell that stayed there a learned potential proposed more. The lowest form at the site was taken, which needn't be the lowest in the cell. Where hops were searched, it then settled, step by step, into any lower minimum that it reaches with its electrons kept, either over less than 0.2 eV or, if that minimum is no hop away, by a way no higher than its lowest hop. Values are for the settled form unless they say otherwise. H was searched throughout one sphere, of radius 3.5 Å about an O, so its forms lie at different places. At +1 it's a hydroxyl. At −1 it was searched as H⁻ on metal, and separately as a hydroxyl beside two electrons that metals trap within 4.2 Å of the H, and a level takes the lower of those in each method unless it says otherwise. That second search mostly began by drawing two metals together as the O between them made way, or by making room for a lone pair on any Sn, Sb or Ge. It had no learned potential, hops or settling, so how fast its form arises is unknown, and charge 0 wasn't started from it. A formation energy has the Fermi level at the conduction edge, counts O from ½O₂ and H from ½H₂ at rest, and has Kumagai and Oba's correction for a charge's images. A level (q/q′) is the Fermi level at which those charges tie. Levels are counted from the same method's conduction edge in the perfect cell, with its atoms at rest, so a negative one is in the gap and a positive one in the band. That edge is at Γ, from a 2×2×2 mesh. Electrons that spread over more than a quarter of the atoms are the band's, and give no value. Atoms' shares and charges, lengths and harmonic wavenumbers are r²SCAN's. A free energy adds the ideal gas and three modes for each atom that comes or goes, and no other change in the film's vibrations or edges. To see whether the glass itself had relaxed, each full shell's form was undone, with any missing O put back in the best of up to 25 holes. A form one hop away wasn't, and may include such a gain. It's the end of one of the lowest few hops, and others may end lower. A metal counts as bonded to O and to H within 2.65 and 2.45 Å for In and 2.75 and 2.45 Å for Hf. A bond to O is broken or made if it passes that by 0.15 Å on both sides. Coordinates are in Å from the O, the vacant site, the H or the middle of two H.", "film's_making": "The film is modelled by 6 cubic and periodic cells of 155 atoms, with no surface and no hydrogen of their own. They're fully oxidised (In at +3, Hf at +4), so no cation dopes them, and they have no carriers. A learned potential cooled each from a melt, at 30 K/ps from 1,900 to 700 K, at no pressure. Its cations began mixed at random, and cells so small can't show whether they would separate. 5 more of this film's cells were dropped for beginning to crystallise. r²SCAN relaxed the cells to zero pressure, though a cube keeps a shear stress, mostly of 1 to 2 GPa, and aged them: it put a vacancy (neutral, and +2) or a proton at each O, or a hydride beside each metal atom, relaxed, undid that and relaxed again, and kept forms that were over 0.04 eV lower with no O–O or metal–metal bond. A wider search can still find lower ones. A sputtered or ALD film isn't made so, and its structure may differ.", "known_errors": "A random sample of defects was repeated, across some tens of amorphous oxides of In or Sn with various other cations. At the same structures, 34 r²SCAN levels differed in VASP by 0.03 eV, and 70 formation energies by 0.05 (root mean squares; 2 and 4% of the gap). From each method's conduction edge, 136 levels lay on average 0.53 eV higher in r²SCAN than in the RPA with G₀W₀'s edge, and 0.38 higher in HSE06 (20 and 14% of G₀W₀'s gap). DD-PBE0's and HISS's differed from the RPA's by 2 and 4% of it (root mean squares), though their gaps are 19 and 23% wider. None of those was a one-electron level, or that of a hydroxyl's own search. At 16 sites in ten oxides with other cations than In, Ga and Zn, about 50% more starts were added to r²SCAN's search for a hydroxyl at −1. Fourteen kept their energy within 0.05 eV. One came out 0.09 eV higher, and one 0.74 lower, which lowers its level by about a third of r²SCAN's gap. The following tests are of the same methods in amorphous In–Ga–Zn oxides. At 34 sites r²SCAN's search was repeated with twice the effort and another seed. Of their 60 forms, 49 kept their energy within 0.05 eV. Seven came out lower, by up to 0.4 eV (about 30% of r²SCAN's gap), and four higher, by up to 0.75. Forms in five compositions were relaxed again in cells eight times as large, in r²SCAN at the lower cutoff and with no new search. Some bare vacancies then gave their electrons to the band, and fell by 0.4 to 1.5 eV (30% of r²SCAN's gap or more), so the small cell can hold forms that a film wouldn't. They were all three neutral ones whose filled level lay within 0.3 eV of the conduction edge, three of 13 from there to 0.7, and seven of nine at +1 within 0.6, but none of 13 deeper forms. With electrons kept at the defect, 39 levels moved by 0.05 eV (root mean square; 4% of that gap), and 81 formation energies by 0.06, but 20 others, in which more than five atoms move over 0.5 Å, by 0.18 (15%). Those tests were made before the hydroxyl was searched at −1. With about twice the starts its energy stayed within 0.05 eV at 17 of 24 sites, fell at six, by up to 0.3 eV (about 25% of r²SCAN's gap), and rose at one, by 0.4. A site then also starts from the whole cell's other minima, which lowered about one in eight, by a median of 0.3 eV and up to 1.2. Others may be missed by as much. In cells eight times as large, 20 forms with two electrons trapped beside one H were relaxed again too. Five of the nine whose filled level lay over r²SCAN's conduction edge or within 0.3 eV of it gave them to the band, but none of 11 deeper ones. With their electrons kept, their levels moved by 0.05 eV (root mean square; 3% of r²SCAN's gap). With the hydroxyl, 13 r²SCAN levels differed in VASP by 0.02 eV (2% of the gap), and 11 lay on average 0.57 eV over the RPA's, HSE06's 0.36 over, DD-PBE0's 0.04 under and HISS's 0.06 over (19, 12, 1 and 2% of G₀W₀'s gap). The correction for images puts its whole charge at the H, which by a model of two point charges lowers its level by about 0.02 eV.", "lab_check": "Nothing that this method gives for defects in this film has been checked against measurements. Against six measured amorphous oxides with Sn or Mg, HSE06's gaps were on average 31% too narrow, and HISS's and DD-PBE0's 12 and 15% off (root mean squares). What follows is of the same method in oxides of In, Ga and Zn alone. We found no measured thermodynamic level or formation energy of this defect in an amorphous film, so those and their trends with composition are unchecked. r²SCAN and HSE06 make H a shallow donor in crystalline ZnO, In₂O₃ and β-Ga₂O₃, as H or muonium is observed to be, while DD-PBE0 and HISS put its (+1/−1) level 0.3 eV under β-Ga₂O₃'s conduction edge. In dense amorphous InGaZnO₄ each method makes the lowest H⁺ stabler than the lowest H⁻ up to the conduction edge, in all eight cells, and in HSE06 no neutral atom was stable at any of 58 sites, as measured carriers and muons imply. A hydroxyl beside two trapped electrons, which was searched after that check, is stabler than the cell's lowest H⁺ at the edge in one of them in DD-PBE0 and HISS, and in none in r²SCAN or HSE06. With no bar set, H⁻'s filled level there (at the 50 or so sites where it stood out from the valence band) was on average 27% shallower in HSE06 than a measured state that grows with H but may be OH's, and 3 to 6% deeper in HISS and DD-PBE0. Five of hydrogen's harmonic wavenumbers in crystalline ZnO and In₂O₃ were 5.3% from measured ones in r²SCAN (root mean square, with the stretches' anharmonicity taken out), which just misses our bar of 5%. HSE06's gap of amorphous InGaZnO₄ is 21% under measured ones, and DD-PBE0's and HISS's are 8 to 9% over.", "cell": {"atoms": "In50 Hf10 O95", "side_Å": 12.62, "film's_density_g/cm³": 7.47}, "site": "cell 2, site 71, an O that was chosen at random, apart from its cell's others", "cell's_gap_eV": {"r²SCAN": 1.61, "HSE06": 2.57, "DD-PBE0": 3.2, "HISS": 3.48, "HSE06, relaxed": 2.61}, "calculated_static_permittivity_in_the_correction": 18.2, "charges": [{"charge": "+1", "starting_structures": "55, of which 14 went to another place or bonding", "hydrogen_is": "a hydroxyl", "hydrogen": [{"nearest_O_Å": 1.015, "next_O_Å": 1.52, "between_those_O_Å": 2.53, "nearest_O's_metals": "In at 2.10 Å (6 O), In at 2.24 Å (6 O), In at 2.36 Å (6 O)", "Bader_charge_e": 0.6}], "from_the_chosen_site_Å": 4.24, "film's_change": {"furthest_move": "In by 1.04 Å", "move_over_0.5_Å": "2 In and 5 O", "bonds_broken": "3 In–O and 2 Hf–O", "bonds_made": "4 In–O and 1 Hf–O"}, "atoms_within_3.5_Å_xyz": "H 0.00 0.00 0.00; O 0.53 0.45 -0.74; O -0.65 -0.85 1.08; In -1.08 0.37 -2.08; Hf 0.65 0.13 2.33; In 2.19 -1.06 -0.79; O 2.29 -0.13 1.16; O 0.60 -2.39 -0.93; O -1.65 2.23 -0.58; O 1.00 2.25 1.54; In -1.25 -2.69 -0.10; In 2.25 1.97 -0.19; O -2.32 -1.23 -1.49; O -1.25 0.90 2.85; In -1.00 2.83 1.48; In -2.56 -0.56 2.09", "H's_wavenumbers_cm⁻¹": [2689, 1380, 993], "formation_energy_eV": {"r²SCAN": -0.6, "HSE06": -0.42, "DD-PBE0": -0.13, "HISS": -0.04, "HSE06, relaxed": -0.36}, "of_which_the_images'_correction_in_r²SCAN_eV": 0.06}, {"charge": "0", "searched_without": "any start from the hydroxyl beside trapped electrons, which with one electron may be a form too, and the lowest", "starting_structures": "2, of which 2 gave electrons to the conduction band", "no_form": "r²SCAN found none here, and the hybrids weren't tried."}, {"charge": "−1", "searched_as": "H⁻ on metal", "starting_structures": "45, of which 7 went to another place or bonding and 11 gave electrons to the conduction band", "hydrogen_is": "H on metal", "hydrogen": [{"nearest_O_Å": 2.394, "its_metals": "In at 1.83 Å (6 O), In at 1.86 Å (5 O), Hf at 2.28 Å (7 O)", "Bader_charge_e": -0.49}], "from_the_chosen_site_Å": 3.01, "film's_change": {"furthest_move": "O by 0.54 Å", "move_over_0.5_Å": "1 O"}, "atoms_within_3.5_Å_xyz": "H 0.00 0.00 0.00; In 0.61 0.63 -1.61; In 0.16 -1.55 1.02; Hf -0.75 1.87 1.08; O -0.40 0.26 2.35; O 1.26 2.03 0.51; O -1.13 -0.60 -2.11; O -2.36 0.83 0.07; O -0.72 2.28 -1.07; O 2.11 -0.90 1.51; O 0.86 -2.59 -0.73; O -1.85 -2.26 0.54; O 2.73 0.62 -1.30; In 1.88 1.01 2.27; In -2.85 -1.06 -1.03; Hf -0.14 -2.30 -2.51", "H's_wavenumbers_cm⁻¹": [1772, 978, 756], "highest_filled_Kohn–Sham_level_with_over_8%_on_H,_where_near_or_over_the_valence_edge_eV": {"r²SCAN": -1.22, "HSE06": -2.03, "DD-PBE0": -2.67, "HISS": -2.85, "HSE06, relaxed": -2.12}, "formation_energy_eV": {"r²SCAN": 1.12, "HSE06": 1.02, "DD-PBE0": 0.73, "HISS": 0.66, "HSE06, relaxed": 0.96}, "of_which_the_images'_correction_in_r²SCAN_eV": 0.08, "a_lower_form_one_hop_away": {"hop": "from H on metal to a hydroxyl", "barrier_in_r²SCAN_eV": 1.19, "formation_energy_eV": {"r²SCAN": 0.76, "HSE06": 0.65, "DD-PBE0": 0.37, "HISS": 0.56, "HSE06, relaxed": 0.56}}, "to_add_for_a_free_energy_eV": {"for its H, against 0.05 bar of H₂": {"100 °C": 0.33, "250 °C": 0.46}}}, {"charge": "−1", "searched_as": "a hydroxyl beside two trapped electrons", "starting_structures": "84, of which 58 gave electrons to the conduction band, 6 went to another place or bonding and 4 trapped their charge elsewhere in the film", "hydrogen_is": "a hydroxyl", "hydrogen": [{"nearest_O_Å": 0.969, "next_O_Å": 2.02, "between_those_O_Å": 2.61, "nearest_O's_metals": "Hf at 2.19 Å (7 O), In at 2.27 Å (7 O), In at 2.33 Å (6 O)", "Bader_charge_e": 0.6}], "trapped_electrons": {"of_the_highest_filled_level": "In with 3 O has 31% (and gains 0.92 e)"}, "from_the_chosen_site_Å": 3.13, "film's_change": {"furthest_move": "In by 2.08 Å", "move_over_0.5_Å": "1 In", "bonds_broken": "4 In–O", "bonds_made": "2 In–O"}, "atoms_within_3.5_Å_xyz": "H 0.00 0.00 0.00; O 0.78 0.13 -0.57; O -1.03 -1.72 -0.21; O 0.58 2.18 1.02; In 0.39 -1.78 -1.71; O -1.70 1.54 -1.17; Hf 2.30 1.35 0.43; In 0.35 1.56 -2.36; O 2.74 -0.41 1.45; O -0.79 0.02 -3.11; O 1.44 -2.92 -0.08; In -2.70 1.69 0.78; O 2.32 1.69 -1.70; In -3.01 -1.52 0.24; In -0.34 -3.15 1.24; O -2.76 -0.28 1.99; O 0.09 -1.90 2.92; O 2.30 -1.20 -2.34", "H's_wavenumbers_cm⁻¹": [3672, 929, 688], "trapped_electrons'_Kohn–Sham_level_eV": {"r²SCAN": -0.07, "HSE06": -0.48, "DD-PBE0": -1.08, "HISS": -0.82, "HSE06, relaxed": -0.7}, "formation_energy_eV": {"r²SCAN": 1.05, "HSE06": 0.82, "DD-PBE0": 0.54, "HISS": 0.67, "HSE06, relaxed": 0.77}, "of_which_the_images'_correction_in_r²SCAN_eV": 0.07, "to_add_for_a_free_energy_eV": {"for its H, against 0.05 bar of H₂": {"100 °C": 0.44}}, "relaxed_at_+1,_in_r²SCAN_at_the_lower_cutoff": {"over_the_form_given_at_+1_eV": 0.37, "film's_furthest_atom_from_its_first_place_Å": 2.27}}], "level_(+1/−1)_from_the_conduction_edge_eV": {"r²SCAN": 0.83, "HSE06": 0.62, "DD-PBE0": 0.34, "HISS": 0.35, "HSE06, relaxed": 0.56}, "that_level_with_each_form_at_−1_eV": {"searched as H⁻ on metal": {"r²SCAN": 0.86, "HSE06": 0.72, "DD-PBE0": 0.43, "HISS": 0.35, "HSE06, relaxed": 0.66}, "searched as a hydroxyl beside two trapped electrons": {"r²SCAN": 0.83, "HSE06": 0.62, "DD-PBE0": 0.34, "HISS": 0.36, "HSE06, relaxed": 0.56}}, "that_level_with_the_lower_forms_one_hop_away_eV": {"r²SCAN": 0.68, "HSE06": 0.54, "DD-PBE0": 0.25, "HISS": 0.3, "HSE06, relaxed": 0.46}, "stable_charge_at_the_conduction_edge,_before_any_hop": {"r²SCAN": "+1", "HSE06": "+1", "DD-PBE0": "+1", "HISS": "+1", "HSE06, relaxed": "+1"}, "those_methods_agree_on_it": true, "notes": ["At charge +1, it settled outside the places or the bonding that were searched, and the values are for where it went.", "At charge +1, it settled further once its search was pooled with another in this cell.", "At charge +1, the film doesn't go back once the defect is undone, but in r²SCAN stays 0.10 eV over where it began.", "In the second form at −1, in r²SCAN, the highest filled level lies over the conduction edge or within 0.3 eV of it, so in a larger cell the band may take its electrons.", "In the second form at −1, the film doesn't go back once the defect is undone, but in r²SCAN stays 1.35 eV over where it began."], "note_on_the_runs": "A run of rough relaxations has up to four, with the time of all and the steps of the longest.", "run_times": ["rough r²SCAN relaxations of a search, in our DFT code, 57 runs (155 to 156 atoms): 47 to 1,431 s each on 4 vCPUs (AMD EPYC, AMD EPYC 9755, Intel Xeon).", "relaxations with a learned potential, and not DFT, 2 runs (156 atoms): 6 to 7 s each on one shared H100.", "r²SCAN relaxation and single point, in our DFT code, 6 runs (155 to 156 atoms): 235 to 442 s each on 8 vCPUs (AMD EPYC, AMD EPYC 9755, Intel Xeon).", "single points in HSE06, DD-PBE0, HISS, with the search for lower states, in our DFT code, 4 runs (155 to 156 atoms): 43 to 67 s each on one H100.", "HSE06 relaxation and single point, in our DFT code, 4 runs (155 to 156 atoms): 23 to 32 s each on one H100.", "r²SCAN force constants by finite differences, in our DFT code, 3 runs (156 atoms): 517 to 557 s each on 8 vCPUs (AMD EPYC 9755, Intel Xeon).", "the molecule H₂ in each method, in our DFT code (2 atoms): 69 s on one H200.", "single points in r²SCAN, HSE06, DD-PBE0, HISS, with the search for lower states, in our DFT code (155 atoms): 124 s on one H100.", "single points in HSE06, with the search for lower states, in our DFT code (155 atoms): 39 s on one H100."]}